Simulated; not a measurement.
{"formula": "TaMo", "space_group": "P2_1/m", "property": "relaxed structure and formation energy", "method": {"name": "r²SCAN", "program": "dft", "known_error": "On alloys and other crystals with few anions or none in our tests, it missed measured formation enthalpies by 0.05 eV per atom and volumes by 1.5% on average. Its competing phases and elements may have used any of our builds. Put on one zero, their energies agreed within 0.13 meV per atom in nine of ten, but about one magnetic run in fifty ended in another state."}, "notes": ["A learned potential took the relaxation's first steps, and DFT finished it. No distortion of lower symmetry was looked for, except any that an order of spins or orbitals brings, so the crystal may be unstable against one.", "The values with spin–orbit coupling rest on a further run, with no atom moved. All the others leave it out.", "The hull is built from a list of measured and predicted phases of these elements, in the same method. Most of those were relaxed by a learned potential and then loosely by DFT, which in a few left the potential's cell as it was.", "In our tests the cohesive energies of 22 transition metals missed by 0.4 eV per atom on average, and a compound carries its elements' errors in proportion.", "The states at the Fermi level are averaged over about 0.1 eV.", "A label such as Ta1 counts that element's sites, in the structure's order.", "The formation energy is relative to bcc Ta and bcc Mo."], "caution": "Some of these results are doubtful; see the notes after them.", "structure": {"cell": {"a": 5.409, "b": 4.527, "c": 5.524, "beta": 99.31}, "sites": [["Ta", "2e", 0.1188, 0.25, 0.1866], ["Ta", "2e", 0.6384, 0.25, 0.4395], ["Mo", "2e", 0.1306, 0.25, 0.6907], ["Mo", "2e", 0.6128, 0.25, 0.9344]], "relaxed_in": "r²SCAN", "before_relaxation": {"source": "a calculated one from the Alexandria database", "space_group": "P2_1/m", "cell": {"a": 5.41, "b": 4.539, "c": 5.581, "beta": 99.64}, "sites": [["Ta", "2e", 0.1193, 0.25, 0.1864], ["Ta", "2e", 0.6372, 0.25, 0.4397], ["Mo", "2e", 0.1301, 0.25, 0.6906], ["Mo", "2e", 0.6141, 0.25, 0.9348]]}}, "values": {"formation_energy_eV_per_atom": -0.191, "energy_above_hull_meV_per_atom": 7, "cohesive_energy_eV_per_atom": 6.98, "band_gap_eV": 0.0, "states_at_fermi_level_per_eV_per_atom": 0.53, "unenhanced_sommerfeld_coefficient_mJ_per_K2_per_mol_of_atoms": 1.24, "density_g_per_cm3": 13.78, "volume_Å3_per_atom": 16.68, "magnetic_order": "none", "formation_energy_with_spin_orbit_eV_per_atom": -0.197, "band_gap_with_spin_orbit_eV": 0.0, "states_at_fermi_level_with_spin_orbit_per_eV_per_atom": 0.54, "dimensions_of_bonding": 3, "is_polar": false, "nearest_neighbours_Å": {"Mo–Mo": 2.72, "Ta–Mo": 2.74}, "neighbours": {"Ta1": "8 Mo (7 at 2.75 to 2.86 and 1 at 3.21 Å) and 6 Ta at 2.93 to 3.20 Å", "Ta2": "8 Mo (5 at 2.74 to 2.80 and 3 at 3.21 to 3.27 Å) and 6 Ta at 2.85 to 3.20 Å", "Mo1": "6 Mo (1 at 2.73 and 5 at 3.23 to 3.30 Å) and 8 Ta (7 at 2.74 to 2.80 and 1 at 3.27 Å)", "Mo2": "6 Mo (3 at 2.72 to 2.73 and 3 at 3.23 to 3.30 Å) and 8 Ta (5 at 2.76 to 2.86 and 3 at 3.21 Å)"}, "lowest_mixture_of_other_formulas": [{"formula": "Ta5Mo4", "space_group": "P-3m1", "share_of_atoms": 0.562, "formation_energy_eV_per_atom": -0.185, "structure_is_by_analogy": true}, {"formula": "Ta3Mo4", "space_group": "I4/mmm", "share_of_atoms": 0.438, "formation_energy_eV_per_atom": -0.199, "structure_is_from": "Alexandria"}], "energy_above_that_mixture_meV_per_atom": 0}, "notes_on_the_results": {"notes": ["The crystal lies 7 meV per atom above another structure of this formula, one from OQMD in space group Pm-3m. That structure has a formation energy of −0.199 eV per atom and 16.7 Å³ per atom, and is listed with 2 atoms in its primitive cell. On its own mesh of k-points, that structure's gap is zero in r²SCAN.", "No lower state came from starting with parallel spins."]}, "run_times": {"relaxation_and_ground_state": ["The learned potential PET-MAD, first guess at the structure, which DFT may not use (8 atoms): 12 s on 4 vCPUs (Intel Xeon).", "r²SCAN single point, 4 runs (8 atoms): from 14 s (72 k-points, spin-polarised) to 27 s (240 k-points, spin-polarised, light settings) on 4 vCPUs (Intel Xeon), summing to 74 s.", "r²SCAN single point (8 atoms, 672 k-points): 9 s on 16 vCPUs (Intel Xeon).", "r²SCAN relaxation, 2 runs (8 atoms, 6 steps): 11 s (280 k-points) and 13 s (672 k-points) on 16 vCPUs.", "r²SCAN single point with band energies (8 atoms, 336 k-points, bands at 454 k-points): 15 s on 16 vCPUs (Intel Xeon).", "r²SCAN single point with density of states (8 atoms, 128 k-points, 1,024-point k-mesh for the density of states): 10 s on 16 vCPUs (AMD EPYC).", "r²SCAN+SOC single point with density of states (8 atoms, 128 k-points, 1,024-point k-mesh for the density of states): 26 s on 16 vCPUs (Intel Xeon).", "Together these used 28 vCPU-minutes."]}}